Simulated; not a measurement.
{"material": "amorphous B₀.₉P₀.₁O₁.₆ on 4H-SiC", "family": "amorphous insulators on GaN and silicon carbide", "design": {"channel": "4H-SiC", "host": "B", "guest": "P", "share": 0.1, "nitrogen": 0}, "what": "one periodic stack of amorphous B₀.₉P₀.₁O₁.₆ and 4H-SiC(0001), with two interfaces", "formula": "B41C120H24O86P5Si120", "method": "Quenched from the melt with the learned potential PET-MAD, and partly relaxed in r²SCAN with the channel's inner planes held. The barriers use this stack's line-up, HSE06 edges for the channel, and dielectric-dependent PBE0 edges for the vibrating glass. The channel is two mirrored halves, whose backs are capped with hydrogen and face each other across a gap.", "check_against_measurements": {"summary": "Barriers for holes were compared with 18 photoemission values from three groups, mostly of simple oxides on GaN. A change of insulator within one group's values was 0.63 eV off, against 1.03 eV for predicting no change, but among the metal oxides alone it was hardly better than predicting no change. Barriers for electrons failed the same check (1.6 eV off, no better than no change), and oxynitrides, the interface's own dipole and the other properties are unchecked.", "properties": {"barrier for holes": {"bar": "missed, with an error in a change of 0.63 eV, where 0.5 was allowed and predicting no change gives 1.03", "least_change_taken_as_resolved": "0.65 eV"}}, "failed": {"barrier for electrons": "an error in a change of 1.63 eV, against a bar of 0.50 and 1.60 for predicting no change"}}, "known_limit": "Against 12 measured cases on GaN and SiC, ten of this method's conduction edges were within about 0.8 eV, as often high as low. MgO's was about 3 eV too low, and that of an oxide of Al and Ti 1.5 eV too high. So a change in the barrier for electrons between insulators was no better than predicting none.", "caveats": ["By our own rule, a cell is partly crystallised if its cations' strongest Bragg peak is over half a perfect crystal's. Glassy ones have 0.15 to 0.4 of it, and some lie between.", "The hybrid's gaps of these glasses can miss those of real films by about 2 eV either way. Silica's is 9.9 eV against a measured 8.9 (Afanas'ev and Stesmans, 2000), and MgO's barriers on GaN are 2.3 eV for holes and 0.1 for electrons, against a measured 1.2 and 2.8 (Supardan and colleagues, 2019)."], "quench_ps": 13.8, "partly_crystallised": false, "strongest_bragg_peak_of_the_cations": 0.146, "barriers_ev": {"electrons": 4.048, "holes": 3.329}, "r2scan_gap_at_one_k_point_ev": 0.001, "largest_force_left_ev_angstrom": 0.199, "structure_from_learned_potential": {"lattice_angstrom": [[9.228, 5.328, 0.0], [-9.228, 5.328, 0.0], [0.0, 0.0, 48.187]], "sites_fractional": [["Si", 1.0, 0.5004, 0.5679], ["Si", 0.1644, 0.8341, 0.5685], ["Si", 0.9952, 0.0035, 0.5695], ["Si", 0.1682, 0.3383, 0.5679], ["Si", 0.3297, 0.6651, 0.568], ["Si", 0.3374, 0.171, 0.5698], ["Si", 0.5057, 0.5008, 0.5694], ["Si", 0.6634, 0.831, 0.5692], ["Si", 0.499, 0.0032, 0.5684], ["Si", 0.6675, 0.3402, 0.5697], ["Si", 0.8282, 0.6641, 0.5698], ["Si", 0.8341, 0.1648, 0.5689], ["C", 0.1656, 0.6684, 0.5547], ["C", 0.3318, 0.0019, 0.5557], ["C", 0.167, 0.1688, 0.5569], ["C", 0.3372, 0.5018, 0.5555], ["C", 0.4973, 0.8335, 0.5564], ["C", 0.5001, 0.3336, 0.5549], ["C", 0.6663, 0.6686, 0.555], ["C", 0.8288, 0.9977, 0.5551], ["C", 0.6682, 0.1701, 0.557], ["C", 0.8356, 0.5022, 0.5554], ["C", 0.9966, 0.8354, 0.5571], ["C", 0.999, 0.3326, 0.5549], ["Si", 0.1663, 0.667, 0.5162], ["Si", 0.3331, 0.0006, 0.5167], ["Si", 0.167, 0.1673, 0.5171], ["Si", 0.3345, 0.5003, 0.5165], ["Si", 0.4994, 0.8329, 0.5168], ["Si", 0.4999, 0.3333, 0.5166], ["Si", 0.6666, 0.667, 0.5166], ["Si", 0.8323, 0.999, 0.5165], ["Si", 0.6672, 0.1679, 0.5172], ["Si", 0.8337, 0.5004, 0.5167], ["Si", 0.9986, 0.8334, 0.5172], ["Si", 0.9995, 0.333, 0.5163], ["C", 0.1667, 0.5, 0.5035], ["C", 0.3333, 0.8333, 0.5035], ["C", 0.1667, 1.0, 0.5035], ["C", 0.3333, 0.3333, 0.5035], ["C", 0.5, 0.6667, 0.5035], ["C", 0.5, 0.1667, 0.5035], ["C", 0.6667, 0.5, 0.5035], ["C", 0.8333, 0.8333, 0.5035], ["C", 0.6667, 1.0, 0.5035], ["C", 0.8333, 0.3333, 0.5035], ["C", 0.0, 0.6667, 0.5035], ["C", 0.0, 0.1667, 0.5035], ["Si", 0.1667, 0.5, 0.4642], ["Si", 0.3333, 0.8333, 0.4642], ["Si", 0.1667, 1.0, 0.4642], ["Si", 0.3333, 0.3333, 0.4642], ["Si", 0.5, 0.6667, 0.4642], ["Si", 0.5, 0.1667, 0.4642], ["Si", 0.6667, 0.5, 0.4642], ["Si", 0.8333, 0.8333, 0.4642], ["Si", 0.6667, 1.0, 0.4642], ["Si", 0.8333, 0.3333, 0.4642], ["Si", 0.0, 0.6667, 0.4642], ["Si", 0.0, 0.1667, 0.4642], ["C", 0.1667, 0.6667, 0.4511], ["C", 0.3333, 0.0, 0.4511], ["C", 0.1667, 0.1667, 0.4511], ["C", 0.3333, 0.5, 0.4511], ["C", 0.5, 0.8333, 0.4511], ["C", 0.5, 0.3333, 0.4511], ["C", 0.6667, 0.6667, 0.4511], ["C", 0.8333, 0.0, 0.4511], ["C", 0.6667, 0.1667, 0.4511], ["C", 0.8333, 0.5, 0.4511], ["C", 0.0, 0.8333, 0.4511], ["C", 0.0, 0.3333, 0.4511], ["Si", 0.1667, 0.6667, 0.4119], ["Si", 0.3333, 0.0, 0.4119], ["Si", 0.1667, 0.1667, 0.4119], ["Si", 0.3333, 0.5, 0.4119], ["Si", 0.5, 0.8333, 0.4119], ["Si", 0.5, 0.3333, 0.4119], ["Si", 0.6667, 0.6667, 0.4119], ["Si", 0.8333, 0.0, 0.4119], ["Si", 0.6667, 0.1667, 0.4119], ["Si", 0.8333, 0.5, 0.4119], ["Si", 0.0, 0.8333, 0.4119], ["Si", 0.0, 0.3333, 0.4119], ["C", 1.0, 0.5, 0.399], ["C", 0.1667, 0.8333, 0.399], ["C", 0.0, 0.0, 0.399], ["C", 0.1667, 0.3333, 0.399], ["C", 0.3333, 0.6667, 0.399], ["C", 0.3333, 0.1667, 0.399], ["C", 0.5, 0.5, 0.399], ["C", 0.6667, 0.8333, 0.399], ["C", 0.5, 1.0, 0.399], ["C", 0.6667, 0.3333, 0.399], ["C", 0.8333, 0.6667, 0.399], ["C", 0.8333, 0.1667, 0.399], ["Si", 1.0, 0.5, 0.3597], ["Si", 0.1667, 0.8333, 0.3597], ["Si", 0.0, 0.0, 0.3597], ["Si", 0.1667, 0.3333, 0.3597], ["Si", 0.3333, 0.6667, 0.3597], ["Si", 0.3333, 0.1667, 0.3597], ["Si", 0.5, 0.5, 0.3597], ["Si", 0.6667, 0.8333, 0.3597], ["Si", 0.5, 1.0, 0.3597], ["Si", 0.6667, 0.3333, 0.3597], ["Si", 0.8333, 0.6667, 0.3597], ["Si", 0.8333, 0.1667, 0.3597], ["C", 0.1667, 0.6667, 0.3466], ["C", 0.3333, 0.0, 0.3466], ["C", 0.1667, 0.1667, 0.3466], ["C", 0.3333, 0.5, 0.3466], ["C", 0.5, 0.8333, 0.3466], ["C", 0.5, 0.3333, 0.3466], ["C", 0.6667, 0.6667, 0.3466], ["C", 0.8333, 0.0, 0.3466], ["C", 0.6667, 0.1667, 0.3466], ["C", 0.8333, 0.5, 0.3466], ["C", 0.0, 0.8333, 0.3466], ["C", 0.0, 0.3333, 0.3466], ["H", 0.1667, 0.6667, 0.3244], ["H", 0.3333, 0.0, 0.3244], ["H", 0.1667, 0.1667, 0.3244], ["H", 0.3333, 0.5, 0.3244], ["H", 0.5, 0.8333, 0.3244], ["H", 0.5, 0.3333, 0.3244], ["H", 0.6667, 0.6667, 0.3244], ["H", 0.8333, 0.0, 0.3244], ["H", 0.6667, 0.1667, 0.3244], ["H", 0.8333, 0.5, 0.3244], ["H", 0.0, 0.8333, 0.3244], ["H", 0.0, 0.3333, 0.3244], ["Si", 0.9992, 0.498, 0.0012], ["Si", 0.1638, 0.8351, 0.0001], ["Si", 0.0024, 0.0068, 0.9997], ["Si", 0.1648, 0.3347, 0.002], ["Si", 0.3324, 0.6691, 0.9994], ["Si", 0.3395, 0.168, 0.9998], ["Si", 0.5009, 0.4991, 0.9995], ["Si", 0.6692, 0.8361, 0.9982], ["Si", 0.4999, 0.0065, 0.9989], ["Si", 0.6622, 0.331, 0.9999], ["Si", 0.841, 0.6741, 0.9987], ["Si", 0.8327, 0.1693, 0.0027], ["C", 0.1653, 0.6673, 0.0126], ["C", 0.3314, 0.9981, 0.0135], ["C", 0.1706, 0.1701, 0.0127], ["C", 0.334, 0.5024, 0.0125], ["C", 0.5014, 0.8364, 0.0112], ["C", 0.5004, 0.3359, 0.0142], ["C", 0.6693, 0.6687, 0.0114], ["C", 0.8333, 0.0014, 0.0129], ["C", 0.6668, 0.1679, 0.0142], ["C", 0.8332, 0.502, 0.0117], ["C", 0.0007, 0.839, 0.0137], ["C", 0.0, 0.3347, 0.0154], ["Si", 0.1667, 0.667, 0.0521], ["Si", 0.333, 0.9996, 0.0521], ["Si", 0.1677, 0.167, 0.0521], ["Si", 0.3337, 0.5005, 0.0521], ["Si", 0.5005, 0.8343, 0.0513], ["Si", 0.5, 0.3338, 0.0524], ["Si", 0.6674, 0.6671, 0.0514], ["Si", 0.8329, 0.9995, 0.0522], ["Si", 0.6662, 0.1666, 0.0526], ["Si", 0.8329, 0.5004, 0.0517], ["Si", 0.0001, 0.8347, 0.0523], ["Si", 0.9999, 0.3337, 0.0535], ["C", 0.1667, 0.5, 0.0652], ["C", 0.3333, 0.8333, 0.0652], ["C", 0.1667, 1.0, 0.0652], ["C", 0.3333, 0.3333, 0.0652], ["C", 0.5, 0.6667, 0.0652], ["C", 0.5, 0.1667, 0.0652], ["C", 0.6667, 0.5, 0.0652], ["C", 0.8333, 0.8333, 0.0652], ["C", 0.6667, 1.0, 0.0652], ["C", 0.8333, 0.3333, 0.0652], ["C", 0.0, 0.6667, 0.0652], ["C", 0.0, 0.1667, 0.0652], ["Si", 0.1667, 0.5, 0.1045], ["Si", 0.3333, 0.8333, 0.1045], ["Si", 0.1667, 1.0, 0.1045], ["Si", 0.3333, 0.3333, 0.1045], ["Si", 0.5, 0.6667, 0.1045], ["Si", 0.5, 0.1667, 0.1045], ["Si", 0.6667, 0.5, 0.1045], ["Si", 0.8333, 0.8333, 0.1045], ["Si", 0.6667, 1.0, 0.1045], ["Si", 0.8333, 0.3333, 0.1045], ["Si", 0.0, 0.6667, 0.1045], ["Si", 0.0, 0.1667, 0.1045], ["C", 0.1667, 0.6667, 0.1176], ["C", 0.3333, 0.0, 0.1176], ["C", 0.1667, 0.1667, 0.1176], ["C", 0.3333, 0.5, 0.1176], ["C", 0.5, 0.8333, 0.1176], ["C", 0.5, 0.3333, 0.1176], ["C", 0.6667, 0.6667, 0.1176], ["C", 0.8333, 0.0, 0.1176], ["C", 0.6667, 0.1667, 0.1176], ["C", 0.8333, 0.5, 0.1176], ["C", 0.0, 0.8333, 0.1176], ["C", 0.0, 0.3333, 0.1176], ["Si", 0.1667, 0.6667, 0.1568], ["Si", 0.3333, 0.0, 0.1568], ["Si", 0.1667, 0.1667, 0.1568], ["Si", 0.3333, 0.5, 0.1568], ["Si", 0.5, 0.8333, 0.1568], ["Si", 0.5, 0.3333, 0.1568], ["Si", 0.6667, 0.6667, 0.1568], ["Si", 0.8333, 0.0, 0.1568], ["Si", 0.6667, 0.1667, 0.1568], ["Si", 0.8333, 0.5, 0.1568], ["Si", 0.0, 0.8333, 0.1568], ["Si", 0.0, 0.3333, 0.1568], ["C", 1.0, 0.5, 0.1697], ["C", 0.1667, 0.8333, 0.1697], ["C", 0.0, 0.0, 0.1697], ["C", 0.1667, 0.3333, 0.1697], ["C", 0.3333, 0.6667, 0.1697], ["C", 0.3333, 0.1667, 0.1697], ["C", 0.5, 0.5, 0.1697], ["C", 0.6667, 0.8333, 0.1697], ["C", 0.5, 1.0, 0.1697], ["C", 0.6667, 0.3333, 0.1697], ["C", 0.8333, 0.6667, 0.1697], ["C", 0.8333, 0.1667, 0.1697], ["Si", 1.0, 0.5, 0.209], ["Si", 0.1667, 0.8333, 0.209], ["Si", 0.0, 0.0, 0.209], ["Si", 0.1667, 0.3333, 0.209], ["Si", 0.3333, 0.6667, 0.209], ["Si", 0.3333, 0.1667, 0.209], ["Si", 0.5, 0.5, 0.209], ["Si", 0.6667, 0.8333, 0.209], ["Si", 0.5, 1.0, 0.209], ["Si", 0.6667, 0.3333, 0.209], ["Si", 0.8333, 0.6667, 0.209], ["Si", 0.8333, 0.1667, 0.209], ["C", 0.1667, 0.6667, 0.2221], ["C", 0.3333, 0.0, 0.2221], ["C", 0.1667, 0.1667, 0.2221], ["C", 0.3333, 0.5, 0.2221], ["C", 0.5, 0.8333, 0.2221], ["C", 0.5, 0.3333, 0.2221], ["C", 0.6667, 0.6667, 0.2221], ["C", 0.8333, 0.0, 0.2221], ["C", 0.6667, 0.1667, 0.2221], ["C", 0.8333, 0.5, 0.2221], ["C", 0.0, 0.8333, 0.2221], ["C", 0.0, 0.3333, 0.2221], ["H", 0.1667, 0.6667, 0.2443], ["H", 0.3333, 0.0, 0.2443], ["H", 0.1667, 0.1667, 0.2443], ["H", 0.3333, 0.5, 0.2443], ["H", 0.5, 0.8333, 0.2443], ["H", 0.5, 0.3333, 0.2443], ["H", 0.6667, 0.6667, 0.2443], ["H", 0.8333, 0.0, 0.2443], ["H", 0.6667, 0.1667, 0.2443], ["H", 0.8333, 0.5, 0.2443], ["H", 0.0, 0.8333, 0.2443], ["H", 0.0, 0.3333, 0.2443], ["O", 0.076, 0.8479, 0.6455], ["O", 0.3819, 0.922, 0.7878], ["O", 0.2935, 0.632, 0.6018], ["O", 0.3533, 0.5234, 0.9321], ["B", 0.391, 0.6561, 0.9429], ["O", 0.4605, 0.2693, 0.6477], ["O", 0.7236, 0.3986, 0.8082], ["O", 0.4555, 0.0403, 0.6958], ["O", 0.7157, 0.3935, 0.7332], ["O", 0.5749, 0.4015, 0.8441], ["O", 0.0572, 0.4034, 0.7213], ["B", 0.1939, 0.4749, 0.6732], ["B", 0.8777, 0.6685, 0.8641], ["O", 0.4383, 0.3627, 0.9239], ["B", 0.5815, 0.3888, 0.6576], ["O", 0.324, 0.9225, 0.6386], ["B", 0.5013, 0.1703, 0.9563], ["B", 0.5461, 0.0528, 0.7171], ["O", 0.0765, 0.4929, 0.6695], ["B", 0.0106, 0.8016, 0.9536], ["O", 0.9927, 0.1756, 0.641], ["B", 0.6701, 0.5042, 0.6129], ["O", 0.983, 0.0802, 0.8512], ["O", 0.8823, 0.4985, 0.6904], ["B", 0.0212, 0.0134, 0.9381], ["O", 0.6714, 0.5031, 0.6424], ["O", 0.4469, 0.1651, 0.8632], ["O", 0.7493, 0.0199, 0.6764], ["O", 0.8213, 0.589, 0.8404], ["O", 0.2915, 0.7851, 0.6911], ["O", 0.2041, 0.0928, 0.8549], ["O", 0.5324, 0.5002, 0.6023], ["O", 0.9858, 0.028, 0.6028], ["O", 0.7355, 0.8146, 0.9179], ["O", 0.0063, 0.0297, 0.9666], ["O", 0.9879, 0.3183, 0.9254], ["O", 0.7591, 0.0931, 0.8422], ["B", 0.4292, 0.4568, 0.9403], ["B", 0.7055, 0.4668, 0.8308], ["P", 0.9941, 0.3274, 0.956], ["O", 0.3213, 0.9998, 0.8271], ["B", 0.765, 0.141, 0.6895], ["O", 0.2388, 0.9411, 0.7481], ["O", 0.104, 0.0767, 0.808], ["B", 0.1545, 0.4382, 0.8759], ["O", 0.1212, 0.6234, 0.8402], ["O", 0.1377, 0.32, 0.8892], ["O", 0.4971, 0.0084, 0.6018], ["O", 0.0341, 0.4996, 0.6016], ["B", 0.9406, 0.4158, 0.681], ["B", 0.5375, 0.3096, 0.8663], ["O", 0.1332, 0.332, 0.9678], ["O", 0.6353, 0.3047, 0.9674], ["O", 0.0679, 0.0412, 0.7435], ["O", 0.8574, 0.1941, 0.9684], ["B", 0.6428, 0.8141, 0.9372], ["B", 0.044, 0.3717, 0.7978], ["B", 0.6461, 0.8774, 0.6747], ["B", 0.3818, 0.7294, 0.6877], ["B", 0.5157, 0.298, 0.9151], ["B", 0.0323, 0.3653, 0.7455], ["B", 0.9018, 0.7468, 0.7094], ["O", 0.6087, 0.383, 0.6859], ["O", 0.5031, 0.7756, 0.9309], ["O", 0.3216, 0.6671, 0.9658], ["B", 0.8123, 0.1872, 0.8194], ["O", 0.1363, 0.8237, 0.9665], ["O", 0.7994, 0.6364, 0.6025], ["O", 0.5972, 0.361, 0.8916], ["O", 0.0311, 0.852, 0.7813], ["O", 0.74, 0.899, 0.872], ["B", 0.7614, 0.8075, 0.8902], ["O", 0.005, 0.3229, 0.771], ["O", 0.3269, 0.5879, 0.681], ["O", 0.1573, 0.8278, 0.6017], ["O", 0.3666, 0.1684, 0.9672], ["O", 0.8496, 0.1534, 0.6025], ["B", 0.3462, 0.2144, 0.6304], ["B", 0.1639, 0.5021, 0.6042], ["B", 0.607, 0.8239, 0.6292], ["O", 0.7133, 0.1755, 0.8007], ["O", 0.2072, 0.9505, 0.6875], ["O", 0.1978, 0.3524, 0.6665], ["B", 0.32, 0.9266, 0.6907], ["O", 0.8595, 0.2698, 0.6781], ["B", 0.0186, 0.2231, 0.9056], ["O", 0.877, 0.7018, 0.9652], ["O", 0.2224, 0.4731, 0.8502], ["O", 0.8065, 0.7208, 0.8803], ["O", 0.1625, 0.4994, 0.8039], ["B", 0.0725, 0.6086, 0.8672], ["O", 0.6883, 0.8444, 0.9646], ["O", 0.6712, 0.3715, 0.6022], ["O", 0.9506, 0.8284, 0.6862], ["O", 0.5294, 0.8167, 0.6922], ["O", 0.6921, 0.1287, 0.7135], ["O", 0.6564, 0.8267, 0.6029], ["P", 0.0796, 0.9151, 0.7509], ["O", 0.5028, 0.0389, 0.9664], ["B", 0.1338, 0.2352, 0.6495], ["O", 0.0031, 0.8773, 0.8315], ["B", 0.1856, 0.8682, 0.6288], ["O", 0.7649, 0.6257, 0.7083], ["B", 0.1747, 0.5371, 0.8318], ["O", 0.4968, 0.1811, 0.7976], ["O", 0.2112, 0.1747, 0.6399], ["B", 0.4375, 0.9256, 0.6246], ["P", 0.3458, 0.8719, 0.7563], ["O", 0.8785, 0.1552, 0.8891], ["O", 0.0217, 0.8874, 0.9316], ["O", 0.0969, 0.5226, 0.8852], ["O", 0.1687, 0.3744, 0.6016], ["B", 0.0434, 0.93, 0.805], ["B", 0.3226, 0.0884, 0.8481], ["O", 0.0344, 0.1127, 0.9194], ["B", 0.0807, 0.8766, 0.6732], ["O", 0.9555, 0.2865, 0.8188], ["B", 0.9425, 0.1164, 0.6158], ["O", 0.667, 0.8053, 0.6524], ["O", 0.3504, 0.1747, 0.6031], ["P", 0.8464, 0.0582, 0.8638], ["O", 0.495, 0.9983, 0.743], ["O", 0.9961, 0.6719, 0.8761], ["O", 0.4934, 0.8477, 0.6354], ["O", 0.5098, 0.1827, 0.9272], ["B", 0.4028, 0.0374, 0.804], ["O", 0.9804, 0.7726, 0.7335], ["B", 0.0793, 0.0364, 0.8379], ["O", 0.9969, 0.4672, 0.9667], ["B", 0.6424, 0.2546, 0.8011], ["P", 0.7384, 0.4659, 0.7065], ["O", 0.501, 0.5014, 0.9659]]}, "structure_after_r2scan": {"lattice_angstrom": [[9.228, 5.328, 0.0], [-9.228, 5.328, 0.0], [0.0, 0.0, 48.187]], "sites_fractional": [["Si", 0.0007, 0.4997, 0.5683], ["Si", 0.1657, 0.8333, 0.5683], ["Si", 0.9952, 0.0016, 0.5691], ["Si", 0.1683, 0.3365, 0.5682], ["Si", 0.3304, 0.664, 0.5681], ["Si", 0.3355, 0.1678, 0.569], ["Si", 0.5048, 0.4992, 0.5693], ["Si", 0.6642, 0.8304, 0.569], ["Si", 0.4983, 0.0005, 0.5687], ["Si", 0.6666, 0.3373, 0.5695], ["Si", 0.8279, 0.6621, 0.5703], ["Si", 0.8347, 0.164, 0.569], ["C", 0.1656, 0.6671, 0.5548], ["C", 0.332, 0.9997, 0.5554], ["C", 0.1659, 0.167, 0.5566], ["C", 0.3364, 0.4999, 0.5555], ["C", 0.4971, 0.8318, 0.5563], ["C", 0.4986, 0.3311, 0.5547], ["C", 0.6657, 0.6669, 0.5551], ["C", 0.8284, 0.9965, 0.5549], ["C", 0.6672, 0.1674, 0.5572], ["C", 0.8352, 0.4998, 0.5556], ["C", 0.9961, 0.8328, 0.5573], ["C", 0.9986, 0.3313, 0.555], ["Si", 0.1666, 0.6671, 0.5163], ["Si", 0.3335, 0.0004, 0.5166], ["Si", 0.167, 0.1674, 0.517], ["Si", 0.3349, 0.5002, 0.5166], ["Si", 0.4995, 0.8328, 0.5168], ["Si", 0.5, 0.3334, 0.5165], ["Si", 0.667, 0.6671, 0.5167], ["Si", 0.8325, 0.9992, 0.5164], ["Si", 0.6673, 0.1676, 0.5172], ["Si", 0.8343, 0.5005, 0.5168], ["Si", 0.9987, 0.8331, 0.5173], ["Si", 0.9997, 0.3331, 0.5164], ["C", 0.1667, 0.5, 0.5035], ["C", 0.3333, 0.8333, 0.5035], ["C", 0.1667, 1.0, 0.5035], ["C", 0.3333, 0.3333, 0.5035], ["C", 0.5, 0.6667, 0.5035], ["C", 0.5, 0.1667, 0.5035], ["C", 0.6667, 0.5, 0.5035], ["C", 0.8333, 0.8333, 0.5035], ["C", 0.6667, 1.0, 0.5035], ["C", 0.8333, 0.3333, 0.5035], ["C", 0.0, 0.6667, 0.5035], ["C", 0.0, 0.1667, 0.5035], ["Si", 0.1667, 0.5, 0.4642], ["Si", 0.3333, 0.8333, 0.4642], ["Si", 0.1667, 1.0, 0.4642], ["Si", 0.3333, 0.3333, 0.4642], ["Si", 0.5, 0.6667, 0.4642], ["Si", 0.5, 0.1667, 0.4642], ["Si", 0.6667, 0.5, 0.4642], ["Si", 0.8333, 0.8333, 0.4642], ["Si", 0.6667, 1.0, 0.4642], ["Si", 0.8333, 0.3333, 0.4642], ["Si", 0.0, 0.6667, 0.4642], ["Si", 0.0, 0.1667, 0.4642], ["C", 0.1667, 0.6667, 0.4511], ["C", 0.3333, 0.0, 0.4511], ["C", 0.1667, 0.1667, 0.4511], ["C", 0.3333, 0.5, 0.4511], ["C", 0.5, 0.8333, 0.4511], ["C", 0.5, 0.3333, 0.4511], ["C", 0.6667, 0.6667, 0.4511], ["C", 0.8333, 0.0, 0.4511], ["C", 0.6667, 0.1667, 0.4511], ["C", 0.8333, 0.5, 0.4511], ["C", 0.0, 0.8333, 0.4511], ["C", 0.0, 0.3333, 0.4511], ["Si", 0.1667, 0.6667, 0.4119], ["Si", 0.3333, 0.0, 0.4119], ["Si", 0.1667, 0.1667, 0.4119], ["Si", 0.3333, 0.5, 0.4119], ["Si", 0.5, 0.8333, 0.4119], ["Si", 0.5, 0.3333, 0.4119], ["Si", 0.6667, 0.6667, 0.4119], ["Si", 0.8333, 0.0, 0.4119], ["Si", 0.6667, 0.1667, 0.4119], ["Si", 0.8333, 0.5, 0.4119], ["Si", 0.0, 0.8333, 0.4119], ["Si", 0.0, 0.3333, 0.4119], ["C", 1.0, 0.5, 0.399], ["C", 0.1667, 0.8333, 0.399], ["C", 0.0, 0.0, 0.399], ["C", 0.1667, 0.3333, 0.399], ["C", 0.3333, 0.6667, 0.399], ["C", 0.3333, 0.1667, 0.399], ["C", 0.5, 0.5, 0.399], ["C", 0.6667, 0.8333, 0.399], ["C", 0.5, 1.0, 0.399], ["C", 0.6667, 0.3333, 0.399], ["C", 0.8333, 0.6667, 0.399], ["C", 0.8333, 0.1667, 0.399], ["Si", 1.0, 0.5, 0.3597], ["Si", 0.1667, 0.8333, 0.3597], ["Si", 0.0, 0.0, 0.3597], ["Si", 0.1667, 0.3333, 0.3597], ["Si", 0.3333, 0.6667, 0.3597], ["Si", 0.3333, 0.1667, 0.3597], ["Si", 0.5, 0.5, 0.3597], ["Si", 0.6667, 0.8333, 0.3597], ["Si", 0.5, 1.0, 0.3597], ["Si", 0.6667, 0.3333, 0.3597], ["Si", 0.8333, 0.6667, 0.3597], ["Si", 0.8333, 0.1667, 0.3597], ["C", 0.1667, 0.6667, 0.3466], ["C", 0.3333, 0.0, 0.3466], ["C", 0.1667, 0.1667, 0.3466], ["C", 0.3333, 0.5, 0.3466], ["C", 0.5, 0.8333, 0.3466], ["C", 0.5, 0.3333, 0.3466], ["C", 0.6667, 0.6667, 0.3466], ["C", 0.8333, 0.0, 0.3466], ["C", 0.6667, 0.1667, 0.3466], ["C", 0.8333, 0.5, 0.3466], ["C", 0.0, 0.8333, 0.3466], ["C", 0.0, 0.3333, 0.3466], ["H", 0.1667, 0.6667, 0.3244], ["H", 0.3333, 0.0, 0.3244], ["H", 0.1667, 0.1667, 0.3244], ["H", 0.3333, 0.5, 0.3244], ["H", 0.5, 0.8333, 0.3244], ["H", 0.5, 0.3333, 0.3244], ["H", 0.6667, 0.6667, 0.3244], ["H", 0.8333, 0.0, 0.3244], ["H", 0.6667, 0.1667, 0.3244], ["H", 0.8333, 0.5, 0.3244], ["H", 0.0, 0.8333, 0.3244], ["H", 0.0, 0.3333, 0.3244], ["Si", 0.9989, 0.4961, 0.0007], ["Si", 0.1636, 0.8332, 0.0], ["Si", 0.0025, 0.0051, 0.9995], ["Si", 0.1647, 0.3332, 0.0018], ["Si", 0.3323, 0.6674, 0.9993], ["Si", 0.3388, 0.1671, 0.9998], ["Si", 0.5015, 0.4987, 0.9998], ["Si", 0.669, 0.8353, 0.9983], ["Si", 0.4996, 0.0046, 0.9993], ["Si", 0.6625, 0.3301, 0.0002], ["Si", 0.8401, 0.672, 0.9988], ["Si", 0.8326, 0.1678, 0.0025], ["C", 0.1651, 0.6654, 0.0123], ["C", 0.3305, 0.9966, 0.0135], ["C", 0.17, 0.1687, 0.0126], ["C", 0.3337, 0.5009, 0.0125], ["C", 0.5007, 0.8346, 0.0113], ["C", 0.5, 0.3349, 0.0143], ["C", 0.6692, 0.668, 0.0115], ["C", 0.8332, 0.0001, 0.0128], ["C", 0.6668, 0.1662, 0.0142], ["C", 0.8331, 0.5003, 0.0116], ["C", 0.0003, 0.8373, 0.0136], ["C", 0.9997, 0.3334, 0.0152], ["Si", 0.1666, 0.6666, 0.0519], ["Si", 0.3327, 0.9993, 0.0521], ["Si", 0.1679, 0.1669, 0.052], ["Si", 0.3337, 0.5001, 0.0519], ["Si", 0.5005, 0.8341, 0.0513], ["Si", 0.5001, 0.3338, 0.0524], ["Si", 0.6678, 0.6672, 0.0514], ["Si", 0.8331, 0.9995, 0.052], ["Si", 0.6665, 0.1665, 0.0525], ["Si", 0.8331, 0.5002, 0.0516], ["Si", 0.0002, 0.8346, 0.0522], ["Si", 1.0, 0.3337, 0.0533], ["C", 0.1667, 0.5, 0.0652], ["C", 0.3333, 0.8333, 0.0652], ["C", 0.1667, 1.0, 0.0652], ["C", 0.3333, 0.3333, 0.0652], ["C", 0.5, 0.6667, 0.0652], ["C", 0.5, 0.1667, 0.0652], ["C", 0.6667, 0.5, 0.0652], ["C", 0.8333, 0.8333, 0.0652], ["C", 0.6667, 1.0, 0.0652], ["C", 0.8333, 0.3333, 0.0652], ["C", 0.0, 0.6667, 0.0652], ["C", 0.0, 0.1667, 0.0652], ["Si", 0.1667, 0.5, 0.1045], ["Si", 0.3333, 0.8333, 0.1045], ["Si", 0.1667, 1.0, 0.1045], ["Si", 0.3333, 0.3333, 0.1045], ["Si", 0.5, 0.6667, 0.1045], ["Si", 0.5, 0.1667, 0.1045], ["Si", 0.6667, 0.5, 0.1045], ["Si", 0.8333, 0.8333, 0.1045], ["Si", 0.6667, 1.0, 0.1045], ["Si", 0.8333, 0.3333, 0.1045], ["Si", 0.0, 0.6667, 0.1045], ["Si", 0.0, 0.1667, 0.1045], ["C", 0.1667, 0.6667, 0.1176], ["C", 0.3333, 0.0, 0.1176], ["C", 0.1667, 0.1667, 0.1176], ["C", 0.3333, 0.5, 0.1176], ["C", 0.5, 0.8333, 0.1176], ["C", 0.5, 0.3333, 0.1176], ["C", 0.6667, 0.6667, 0.1176], ["C", 0.8333, 0.0, 0.1176], ["C", 0.6667, 0.1667, 0.1176], ["C", 0.8333, 0.5, 0.1176], ["C", 0.0, 0.8333, 0.1176], ["C", 0.0, 0.3333, 0.1176], ["Si", 0.1667, 0.6667, 0.1568], ["Si", 0.3333, 0.0, 0.1568], ["Si", 0.1667, 0.1667, 0.1568], ["Si", 0.3333, 0.5, 0.1568], ["Si", 0.5, 0.8333, 0.1568], ["Si", 0.5, 0.3333, 0.1568], ["Si", 0.6667, 0.6667, 0.1568], ["Si", 0.8333, 0.0, 0.1568], ["Si", 0.6667, 0.1667, 0.1568], ["Si", 0.8333, 0.5, 0.1568], ["Si", 0.0, 0.8333, 0.1568], ["Si", 0.0, 0.3333, 0.1568], ["C", 1.0, 0.5, 0.1697], ["C", 0.1667, 0.8333, 0.1697], ["C", 0.0, 0.0, 0.1697], ["C", 0.1667, 0.3333, 0.1697], ["C", 0.3333, 0.6667, 0.1697], ["C", 0.3333, 0.1667, 0.1697], ["C", 0.5, 0.5, 0.1697], ["C", 0.6667, 0.8333, 0.1697], ["C", 0.5, 1.0, 0.1697], ["C", 0.6667, 0.3333, 0.1697], ["C", 0.8333, 0.6667, 0.1697], ["C", 0.8333, 0.1667, 0.1697], ["Si", 1.0, 0.5, 0.209], ["Si", 0.1667, 0.8333, 0.209], ["Si", 0.0, 0.0, 0.209], ["Si", 0.1667, 0.3333, 0.209], ["Si", 0.3333, 0.6667, 0.209], ["Si", 0.3333, 0.1667, 0.209], ["Si", 0.5, 0.5, 0.209], ["Si", 0.6667, 0.8333, 0.209], ["Si", 0.5, 1.0, 0.209], ["Si", 0.6667, 0.3333, 0.209], ["Si", 0.8333, 0.6667, 0.209], ["Si", 0.8333, 0.1667, 0.209], ["C", 0.1667, 0.6667, 0.2221], ["C", 0.3333, 0.0, 0.2221], ["C", 0.1667, 0.1667, 0.2221], ["C", 0.3333, 0.5, 0.2221], ["C", 0.5, 0.8333, 0.2221], ["C", 0.5, 0.3333, 0.2221], ["C", 0.6667, 0.6667, 0.2221], ["C", 0.8333, 0.0, 0.2221], ["C", 0.6667, 0.1667, 0.2221], ["C", 0.8333, 0.5, 0.2221], ["C", 0.0, 0.8333, 0.2221], ["C", 0.0, 0.3333, 0.2221], ["H", 0.1667, 0.6667, 0.2443], ["H", 0.3333, 0.0, 0.2443], ["H", 0.1667, 0.1667, 0.2443], ["H", 0.3333, 0.5, 0.2443], ["H", 0.5, 0.8333, 0.2443], ["H", 0.5, 0.3333, 0.2443], ["H", 0.6667, 0.6667, 0.2443], ["H", 0.8333, 0.0, 0.2443], ["H", 0.6667, 0.1667, 0.2443], ["H", 0.8333, 0.5, 0.2443], ["H", 0.0, 0.8333, 0.2443], ["H", 0.0, 0.3333, 0.2443], ["O", 0.0732, 0.8103, 0.646], ["O", 0.3195, 0.9148, 0.7916], ["O", 0.2962, 0.6311, 0.602], ["O", 0.3578, 0.519, 0.9322], ["B", 0.3905, 0.6511, 0.9428], ["O", 0.4427, 0.2585, 0.6466], ["O", 0.6945, 0.3934, 0.8023], ["O", 0.4423, 0.9817, 0.6988], ["O", 0.6667, 0.3001, 0.7304], ["O", 0.5861, 0.3092, 0.8438], ["O", 0.1614, 0.4017, 0.7286], ["B", 0.1882, 0.4149, 0.6789], ["B", 0.83, 0.6278, 0.8653], ["O", 0.4666, 0.3791, 0.9232], ["B", 0.5687, 0.3696, 0.6565], ["O", 0.3259, 0.9074, 0.6395], ["B", 0.5019, 0.1676, 0.9568], ["B", 0.528, 0.0094, 0.7213], ["O", 0.0691, 0.4332, 0.6785], ["B", 0.0088, 0.7958, 0.9537], ["O", 0.9819, 0.1551, 0.6421], ["B", 0.6651, 0.4962, 0.6131], ["O", 0.9725, 0.0789, 0.8445], ["O", 0.8519, 0.4158, 0.6905], ["B", 0.0226, 0.0077, 0.9379], ["O", 0.6626, 0.4883, 0.6427], ["O", 0.4, 0.1648, 0.8749], ["O", 0.7677, 0.9622, 0.6867], ["O", 0.7625, 0.5614, 0.841], ["O", 0.2936, 0.7296, 0.688], ["O", 0.1628, 0.0437, 0.8589], ["O", 0.53, 0.4953, 0.6022], ["O", 0.9818, 0.0222, 0.6023], ["O", 0.7367, 0.8253, 0.9176], ["O", 0.0078, 0.025, 0.9663], ["O", 0.9873, 0.3086, 0.925], ["O", 0.7416, 0.0809, 0.8435], ["B", 0.4408, 0.46, 0.9405], ["B", 0.6859, 0.4294, 0.8295], ["P", 0.9931, 0.3224, 0.9555], ["O", 0.3461, 0.0266, 0.8338], ["B", 0.7708, 0.0725, 0.7015], ["O", 0.2075, 0.9478, 0.7486], ["O", 0.1148, 0.0463, 0.8085], ["B", 0.1403, 0.422, 0.8742], ["O", 0.0751, 0.5849, 0.8382], ["O", 0.139, 0.3126, 0.8884], ["O", 0.495, 0.0003, 0.6021], ["O", 0.037, 0.499, 0.6018], ["B", 0.9337, 0.3475, 0.6889], ["B", 0.5368, 0.2761, 0.8702], ["O", 0.1324, 0.3285, 0.9676], ["O", 0.6353, 0.3018, 0.9677], ["O", 0.9979, 0.9913, 0.7416], ["O", 0.8564, 0.1904, 0.9682], ["B", 0.6418, 0.816, 0.9374], ["B", 0.0148, 0.3437, 0.7957], ["B", 0.6556, 0.8341, 0.677], ["B", 0.3842, 0.6732, 0.686], ["B", 0.532, 0.3015, 0.916], ["B", 0.0841, 0.3419, 0.7485], ["B", 0.8885, 0.6828, 0.7106], ["O", 0.5919, 0.3461, 0.6841], ["O", 0.5014, 0.7712, 0.9307], ["O", 0.3208, 0.6623, 0.9656], ["B", 0.7749, 0.1701, 0.8203], ["O", 0.1349, 0.8194, 0.9665], ["O", 0.7958, 0.6293, 0.6028], ["O", 0.6174, 0.3526, 0.8921], ["O", 0.9935, 0.8222, 0.781], ["O", 0.7499, 0.8899, 0.8698], ["B", 0.754, 0.7987, 0.8905], ["O", 0.9963, 0.2831, 0.7696], ["O", 0.3274, 0.5312, 0.6798], ["O", 0.1644, 0.829, 0.6015], ["O", 0.3667, 0.1672, 0.9671], ["O", 0.8512, 0.1527, 0.6026], ["B", 0.329, 0.1916, 0.6297], ["B", 0.1663, 0.5005, 0.6048], ["B", 0.6184, 0.8243, 0.6295], ["O", 0.6627, 0.1531, 0.8046], ["O", 0.191, 0.8783, 0.6901], ["O", 0.1808, 0.2859, 0.6729], ["B", 0.3116, 0.8648, 0.6912], ["O", 0.8833, 0.2087, 0.697], ["B", 0.0219, 0.215, 0.9051], ["O", 0.8754, 0.6967, 0.9652], ["O", 0.1995, 0.4543, 0.8477], ["O", 0.7748, 0.6908, 0.8827], ["O", 0.1322, 0.4727, 0.8018], ["B", 0.0328, 0.571, 0.8657], ["O", 0.6859, 0.8442, 0.9647], ["O", 0.6666, 0.3644, 0.6021], ["O", 0.9335, 0.743, 0.6855], ["O", 0.5303, 0.7584, 0.6915], ["O", 0.6675, 0.047, 0.7211], ["O", 0.6587, 0.8266, 0.6026], ["P", 0.0338, 0.8834, 0.7509], ["O", 0.5011, 0.0351, 0.9666], ["B", 0.1168, 0.1896, 0.6521], ["O", 0.9635, 0.852, 0.831], ["B", 0.1883, 0.8514, 0.6291], ["O", 0.7584, 0.5572, 0.7136], ["B", 0.1411, 0.5096, 0.8297], ["O", 0.4626, 0.1749, 0.7935], ["O", 0.1903, 0.1318, 0.6392], ["B", 0.4452, 0.9219, 0.6257], ["P", 0.3088, 0.8876, 0.7599], ["O", 0.8829, 0.1447, 0.8879], ["O", 0.0191, 0.8801, 0.9313], ["O", 0.0734, 0.4974, 0.8836], ["O", 0.1694, 0.3717, 0.602], ["B", 0.0211, 0.9012, 0.8054], ["B", 0.3009, 0.0792, 0.8556], ["O", 0.0387, 0.1072, 0.9191], ["B", 0.0695, 0.8119, 0.6741], ["O", 0.9149, 0.2712, 0.8158], ["B", 0.9385, 0.1085, 0.6158], ["O", 0.6794, 0.7933, 0.651], ["O", 0.3425, 0.1653, 0.6022], ["P", 0.8446, 0.0511, 0.8621], ["O", 0.4639, 0.9882, 0.748], ["O", 0.9474, 0.6226, 0.8751], ["O", 0.5151, 0.8595, 0.6376], ["O", 0.5122, 0.1797, 0.9278], ["B", 0.3761, 0.0466, 0.8069], ["O", 0.9684, 0.7381, 0.7346], ["B", 0.0599, 0.009, 0.8378], ["O", 0.9952, 0.4625, 0.966], ["B", 0.6081, 0.2446, 0.7994], ["P", 0.7125, 0.3957, 0.7063], ["O", 0.5061, 0.5022, 0.9663]]}, "definitions": "The barrier for holes is the channel's valence edge less the insulator's, and that for electrons is the insulator's conduction edge less the channel's. By our own rule, the glass's valence edge passes over one filled level for every 20 anions, which in oxides usually puts it 0.2 to 0.7 eV under the highest, and with nitrogen can put it further. Its conduction edge passes over up to as many empty levels that are spread over fewer than ten atoms.", "run_times": ["r²SCAN and HSE06 on the channel's crystal (8 atoms): 8 s on 16 vCPUs (Intel Xeon).", "melt, quench and vibrations of the glass with PET-MAD, 6 runs (130 atoms): 2,866 to 3,003 s each on 4 vCPUs (AMD EPYC).", "r²SCAN relaxation of the glass in the DFT code, with no result: 2,467 s on 16 vCPUs (Intel Xeon).", "r²SCAN relaxation of the glass in the DFT code, 5 runs (130 atoms): 525 to 730 s each on 16 vCPUs (AMD EPYC, Intel Xeon).", "levels of the glass in the DFT code, once with HSE06 and twice with dielectric-dependent PBE0, 5 runs (130 atoms): 299 to 601 s each on 16 vCPUs (AMD EPYC, Intel Xeon).", "melt and quench of the insulator on the channel with PET-MAD, 10 runs (300 atoms): 768 to 2,213 s each on 16 vCPUs (AMD EPYC, Intel Xeon).", "r²SCAN relaxation of the stack in the DFT code, 10 runs (396 atoms): 282 to 508 s each on 16 vCPUs (AMD EPYC, Intel Xeon)."]}